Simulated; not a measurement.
{"formula": "MnPdP", "space_group": "P4/nmm", "property": "relaxed structure and formation energy", "method": {"name": "r²SCAN", "program": "dft", "known_error": "On magnetic metals in our tests, it missed measured formation enthalpies by 0.08 eV per atom and volumes by 2% on average. Its competing phases and elements may have used any of our builds. Put on one zero, their energies agreed within 0.13 meV per atom in nine of ten, but about one magnetic run in fifty ended in another state."}, "notes": ["A learned potential took the relaxation's first steps, and DFT finished it. No distortion of lower symmetry was looked for, except any that an order of spins or orbitals brings, so the crystal may be unstable against one.", "The hull is built from a list of measured and predicted phases of these elements, in the same method. Most of those were relaxed by a learned potential and then loosely by DFT, which in a few left the potential's cell as it was.", "In our tests the cohesive energies of 22 transition metals missed by 0.4 eV per atom on average, and a compound carries its elements' errors in proportion.", "The states at the Fermi level are averaged over about 0.1 eV.", "r²SCAN can give a metal moments that are too large, or that the real one lacks, and can choose the wrong order."], "values": {"formation_energy_eV_per_atom": -0.498, "energy_above_hull_meV_per_atom": 57, "cohesive_energy_eV_per_atom": 4.07, "band_gap_eV": 0.0, "states_at_fermi_level_per_eV_per_atom": 0.34, "unenhanced_sommerfeld_coefficient_mJ_per_K2_per_mol_of_atoms": 0.79, "density_g_per_cm3": 7.99, "volume_Å3_per_atom": 13.32, "magnetic_order": "ferromagnetic", "kind_of_order_is_decided_in_this_method": true, "net_moment_μB_per_formula_unit": 2.03, "dimensions_of_bonding": 3, "is_polar": false, "nearest_neighbours_Å": {"Mn–P": 2.29, "Pd–P": 2.33}, "neighbours": {"Mn": "4 P at 2.29 Å, 4 Mn at 2.60 Å and 4 Pd at 2.89 Å [MnP₄ tetrahedron]", "Pd": "5 P (1 at 2.33 and 4 at 2.74 Å), 4 Mn at 2.89 Å and 4 Pd at 2.98 Å", "P": "4 Mn at 2.29 Å and 5 Pd (1 at 2.33 and 4 at 2.74 Å)"}, "lowest_mixture_of_other_formulas": [{"formula": "Mn3PdP2", "space_group": "Pmc2_1", "share_of_atoms": 0.667, "formation_energy_eV_per_atom": -0.579, "structure_is_by_analogy": true}, {"formula": "Pd3P", "space_group": "Pnma", "share_of_atoms": 0.267, "formation_energy_eV_per_atom": -0.509, "structure_is_from": "the Materials Project"}, {"formula": "PdP2", "space_group": "C2/c", "share_of_atoms": 0.067, "formation_energy_eV_per_atom": -0.497, "structure_is_from": "the Materials Project"}], "energy_above_that_mixture_meV_per_atom": 57}, "structure": {"origin_choice": 2, "cell": {"a": 3.674, "c": 5.922}, "sites": [["Mn", "2a", 0.75, 0.25, 0], ["Pd", "2c", 0.25, 0.25, 0.3762], ["P", "2c", 0.25, 0.25, 0.7688]], "relaxed_in": "r²SCAN", "before_relaxation": {"source": "a calculated one from the Alexandria database", "space_group": "P4/nmm", "origin_choice": 2, "cell": {"a": 3.687, "c": 5.913}, "sites": [["Mn", "2a", 0.75, 0.25, 0], ["Pd", "2c", 0.25, 0.25, 0.3764], ["P", "2c", 0.25, 0.25, 0.7728]]}}, "notes_on_the_results": {"notes": ["Through its 4 P, Mn shares edges with 4 Mn and 4 Pd, and corners with 4 Mn (Mn–P–Mn 107°) and 12 Pd. Through its 5 P, Pd shares edges with 4 Mn and 8 Pd, and corners with 12 Mn and 4 Pd (Pd–P–Pd 143°).", "The formation energy is relative to antiferromagnetic δ-Mn (lower in r²SCAN than its usual form), fcc Pd (ferromagnetic in r²SCAN, unlike the real metal; the moments lower that metal by about 10 meV per Pd atom) and black P (measured enthalpies usually start from red P or else from white P, which lies higher).", "Another structure of this formula, one from the Materials Project in space group P-62m, lies 41 meV per atom below the crystal. That structure has a formation energy of −0.539 eV per atom and 14.5 Å³ per atom, and is listed with 9 atoms in its primitive cell. On its own mesh of k-points, that structure's gap is zero in r²SCAN (a full calculation may find another magnetic order, and a gap that differs by about 1 eV).", "The relaxed crystal is itself among the listed phases, one built by analogy with a form of CoPdP."]}, "run_times": {"relaxation_and_ground_state": ["The learned potential PET-OMat, first guess at the structure, which DFT may not use (6 atoms): 7 s on 4 vCPUs (AMD EPYC).", "r²SCAN single point, 20 runs: from 7 s (6 atoms, 128 k-points, spin-polarised) to 32 s (6 atoms, 1,210 k-points, spin-polarised) on 4 vCPUs (Intel Xeon), summing to 5.7 min.", "r²SCAN single point, 6 runs (spin-polarised): from 10 s (12 atoms, 192 k-points, light settings) to 35 s (12 atoms, 540 k-points) on 16 vCPUs (Intel Xeon), summing to 1.9 min.", "r²SCAN relaxation, 4 runs (spin-polarised): from 12 s (6 atoms, 490 k-points, 7 steps) to 33 s (12 atoms, 240 k-points, 8 steps) on 16 vCPUs (Intel Xeon), summing to 88 s.", "r²SCAN single point with band energies (6 atoms, 1,176 k-points, bands at 260 k-points, spin-polarised): 13 s on 16 vCPUs (Intel Xeon).", "Together these used 80 vCPU-minutes."]}}